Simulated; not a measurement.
{"step": "acac* + HCOOH* → Hacac* + HCOO*", "abbreviations": {"Hacac": "acetylacetone (enol), C5H8O2", "acac": "acetylacetonate, C5H7O2"}, "face": "Pt(111)", "about": "Part of a network of reactions for the thermal atomic layer deposition of Pt on itself. The slab was cut from the crystal at rev-vdW-DF2's lattice (a = 3.954 Å), and is 6.8 Å thick, with its lowest 50% of atoms held. In rev-vdW-DF2's tests of this slab with Cl, CO and an adatom, a finer k-mesh than the energies' moved an energy of adsorption by up to 0.02 eV (1.5%), a wider cell (where the site was the same) by 0.03 eV (1.7%), and more held layers by 0.04 eV (2.7%), where the percentages are of those energies' mean size.", "method": "Plane-wave PAW DFT in our DFT code. rev-vdW-DF2 made the structures and vibrations, from starts that learned potentials proposed, and r²SCAN+rVV10, optB88-vdW and RPBE are single points on those structures. optB88-vdW is close kin to rev-vdW-DF2, so their agreement shows little, and RPBE has no dispersion, so it binds large fragments too weakly. A star marks what is adsorbed. Each fragment is alone in its cell on a clean face, where a film that grows is crowded and rough. Energies are electronic, with no zero-point energy unless they say so. The slab is Pt100, with its lowest 50 atoms held, in a cell of 1.69 nm² by 25 Å, with a dipole correction. Its k-mesh is 2×2 shifted for structures and 2×2 shifted for energies, which are extrapolated from a Gaussian smearing of 0.2 eV. Each energy had a search for lower electronic states. rev-vdW-DF2's also tested for a magnet, and the other methods have spin only where it found one. Wavenumbers are with the slab held still, so by the reduced mass the stretch of a bond to one of its atoms is too low, by up to about half where that atom is much the lighter. Reactants and products are each at their lowest found, and apart, from runs that aren't among those timed here. Atoms count as bonded within 1.22 times the sum of their covalent radii plus 0.1 Å, and hollows of different stacking aren't told apart.", "search": "The learned potential PET-MAD began 18 scans and 40 guesses with the bonds half made, and refined the lowest, which it also tried at 24 other places. Another learned potential climbed from 32 copies of the lowest tops. DFT tried 4 of the lowest paths, and a lower one may exist. Moves between sites and conformers are taken to be faster than the step. One calculator jumped between all these structures, which is the likely cause of any warning on its trajectory's energy.", "known_errors": ["Against 15 barriers of small molecules on Ru, Rh, Ir and NiAl, derived from measurements (three are those of functionals that match molecular beams, one of them RPBE), the mean absolute error was 0.41 eV (46% of the mean size) in rev-vdW-DF2, 0.50 (55%) in r²SCAN+rVV10, 0.35 (39%) in optB88-vdW and 0.16 (18%) in RPBE. On average rev-vdW-DF2 put the 7 from the gas 0.56 eV (77%) too low, the 5 splittings on the surface 0.29 eV (31%) too low and the 3 recombinations 0.28 eV (22%) too high. In rev-vdW-DF2, 29 differences between them of over 0.2 eV (0.87 on average) were 58% off, and 86% had the right sign. So rev-vdW-DF2 missed our pass mark (0.2 eV and 25%, with differences under 50% off and 85% right in sign). RPBE met it. Trends between faces are barely tested. No measured case had a halogen, a precursor or a large ligand, or was on Mo or a silicide.", "A random 162 steps were searched again on PET-MAD alone, about three times as hard and from another seed. In rev-vdW-DF2 its top was over 0.1 eV lower (about 14% of a typical barrier) in 24, and that much higher in 11. Only 10 of the lower ones were converged saddles that lead to the products, and those were at most 0.5 eV lower.", "As a test of the program alone, VASP made r²SCAN+rVV10 single points on the same structures for 1099 steps of smaller fragments without spin. Its barriers differed from our DFT code's by a mean 0.004 eV (0.6% of their mean size), and by at most 0.03."], "outcome": "The top is a saddle that was converged on DFT's forces, with a negative curvature along its mode. DFT relaxations from its two sides gave the structures before and after it. Those could stop at 0.05 eV/Å, so either may be a shelf and no true minimum.", "top_above_the_reactants_eV": {"rev-vdW-DF2": 0.04, "r²SCAN+rVV10": 0.06, "optB88-vdW": 0.02, "RPBE": 0.14, "range": "0.12 eV, of values near zero (0.04 eV without RPBE)"}, "reaction_energy_eV": {"rev-vdW-DF2": -0.4, "r²SCAN+rVV10": -0.48, "optB88-vdW": -0.39, "RPBE": -0.18, "range": "0.30 eV, 83% of their mean size (0.09 eV without RPBE)", "signs": "agree"}, "rates": {"about": "By transition-state theory, at kT/h over the highest in free energy of the top and the two sides, with no tunnelling, diffusion or count of equivalent paths. Where two fragments meet, a constant is per site, and is to be multiplied by both coverages. The adsorbate's atoms vibrate harmonically on a rigid slab, with imaginary modes and those under 50 cm⁻¹ raised to that, which understates the entropy of what is loosely bound.", "°C": [200, 300, 400], "forward": {"rev-vdW-DF2_zero_point_change_to_the_top_eV": -0.08, "rev-vdW-DF2_prefactor_over_the_top_at_300_°C_per_s": "1.4e+12", "log10_rate_constant_per_s": {"rev-vdW-DF2": [12.5, 12.5, 12.4], "r²SCAN+rVV10": [12.3, 12.3, 12.3], "optB88-vdW": [12.8, 12.7, 12.6], "RPBE": [11.5, 11.6, 11.7], "range": [1.3, 1.1, 0.9], "range_without_RPBE": [0.5, 0.4, 0.3]}}, "backward": {"rev-vdW-DF2_zero_point_change_to_the_top_eV": -0.12, "rev-vdW-DF2_prefactor_over_the_top_at_300_°C_per_s": "1.6e+13", "log10_rate_constant_per_s": {"rev-vdW-DF2": [9.6, 10.3, 10.8], "r²SCAN+rVV10": [8.6, 9.5, 10.1], "optB88-vdW": [10.1, 10.7, 11.1], "RPBE": [11.0, 11.4, 11.8], "range": [2.4, 1.9, 1.7], "range_without_RPBE": [1.5, 1.2, 1.0]}}}, "in_rev-vdW-DF2": {"apart": {"acac*": "O to 1 Pt (×2); C to 1 Pt (×2)", "HCOOH*": "O to 1 Pt", "Hacac*": "C to 1 Pt (×2); O to 1 Pt", "HCOO*": "O to 1 Pt (×2)"}, "along_the_path": {"before": {"eV_against_the_top_on_the_structures_mesh": -0.06, "parting_O18–H19_Å": 1.04, "forming_O14–H19_Å": 1.54, "bonded": "O to 1 Pt (×3); C to 1 Pt (×2)"}, "top": {"eV_against_the_top_on_the_structures_mesh": 0.0, "parting_O18–H19_Å": 1.24, "forming_O14–H19_Å": 1.18, "bonded": "O to 1 Pt (×3); C to 1 Pt (×2)"}, "after": {"eV_against_the_top_on_the_structures_mesh": -0.01, "parting_O18–H19_Å": 1.43, "forming_O14–H19_Å": 1.06, "bonded": "O to 1 Pt (×3); C to 1 Pt (×2)"}}, "at_the_top": {"bonds_to_the_slab_Å": {"O6–Pt(s)": [2.15], "C7–Pt(s)": [2.1], "C9–Pt(s)": [2.12], "O14–Pt(s)": [2.12], "O15–Pt(s)": [2.14]}, "own_bonds_Å": {"C1–C5": 1.5, "C5–O6": 1.26, "C5–C7": 1.48, "C7–C9": 1.53, "C9–C10": 1.52, "C9–O14": 1.42, "O15–C16": 1.26, "C16–O18": 1.27, "O14–H19": 1.18, "O18–H19": 1.24}, "bader_charge_e": -0.46, "bader_charges_e": {"C1": 0.01, "C5": 0.84, "O6": -1.04, "C7": -0.07, "C9": 0.45, "C10": 0.03, "O14": -1.01, "O15": -1.08, "C16": 1.6, "O18": -1.18}, "work_function_eV": {"clean": 5.94, "with_it": 4.96}, "d_band_centre_of_the_bonded_atoms_when_clean_eV": -2.17, "largest_move_of_a_slab_atom_Å": 0.17, "wavenumbers_cm-1": "457i 44 60 94 110 112 119 131 172 201 205 229 251 259 272 285 325 397 446 509 558 588 633 649 718 781 888 915 955 975 978 992 1031 1087 1117 1151 1183 1305 1312 1334 1344 1357 1398 1410 1416 1425 1495 1519 1642 2905 2914 2938 2974 2994 3004 3042 3067", "structure_Å": "C1 0.00 0.00 3.89; H2 0.77 0.76 3.66; H3 -0.92 0.49 4.22; H4 0.41 -0.63 4.70; C5 -0.24 -0.82 2.66; O6 -1.40 -0.84 2.19; C7 0.90 -1.56 2.09; H8 1.83 -1.30 2.62; C9 0.74 -3.08 2.04; C10 -0.09 -3.75 3.12; H11 0.36 -3.55 4.11; H12 -1.13 -3.38 3.11; H13 -0.11 -4.84 2.97; O14 2.03 -3.68 2.00; O15 5.71 -3.43 2.24; C16 5.04 -2.97 3.20; H17 5.64 -2.80 4.12; O18 3.81 -2.66 3.29; H19 2.92 -3.14 2.57; Pt(s) -1.63 -1.08 0.06; Pt(s) 1.22 -1.02 0.08; Pt(s) -0.12 -3.49 0.15; Pt(s) 2.65 -3.54 -0.02; Pt(s) 5.42 -3.51 0.12"}}, "notes": ["Whatever has over nine atoms other than H is in a wider cell than the rest. Each energy is taken against its own cell's clean slab."], "run_times": ["a search for a fragment's poses with the learned potential PET-MAD (114 atoms): 1,303 s on 16 vCPUs (AMD EPYC).", "a search for a step's saddles with the learned potential PET-MAD (119 atoms): 2,435 s on 16 vCPUs (Intel Xeon).", "rev-vdW-DF2 search for a saddle and its ends in our DFT code, with the learned potential PET-MAD choosing the steps, 2 runs (119 atoms): 980 to 3,089 s each on 16 vCPUs (AMD EPYC, Intel Xeon).", "rev-vdW-DF2 relaxation of a slab in our DFT code (100 atoms): 124 s on 16 vCPUs (Intel Xeon).", "rev-vdW-DF2 single point on a slab in our DFT code, with a search for lower electronic states, 3 runs (100 to 119 atoms): 39 to 902 s each on 16 vCPUs (AMD EPYC).", "r²SCAN+rVV10 single point on a slab in our DFT code, with a search for lower electronic states, 2 runs (100 to 119 atoms): 258 to 1,030 s each on 16 vCPUs (AMD EPYC, Intel Xeon).", "optB88-vdW single point on a slab in our DFT code, with a search for lower electronic states, 2 runs (100 to 119 atoms): 83 to 105 s each on 16 vCPUs (AMD EPYC).", "RPBE single point on a slab in our DFT code, with a search for lower electronic states, 2 runs (100 to 119 atoms): 94 to 174 s each on 16 vCPUs (Intel Xeon).", "searches for saddles and their ends with a learned potential, and not DFT (119 atoms): 29 s on one shared H100.", "rev-vdW-DF2 force constants of an adsorbate by finite differences in our DFT code, 4 runs (119 atoms): 1,086 to 2,690 s each on 16 vCPUs (AMD EPYC, Intel Xeon)."]}